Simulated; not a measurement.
{"formula": "Ag2CdSiS4", "space_group": "Pmn2_1", "property": "band gap under pressure", "method": {"name": "r²SCAN, from cells of slightly less and more volume with the shape and atoms relaxed, at 0 K", "program": "dft", "known_error": "In our tests of r²SCAN on nine mostly stiff crystals without moments, the gap's dE/d ln V was on average 1.0 eV from the measured one and its dE/dP 7 meV per GPa, though a soft crystal's error per GPa can be many times that."}, "notes": ["The remaining notes are on the crystal's structure and ground state.", "r²SCAN puts Cu's and Ag's filled d levels too high, so such a compound's gap is typically 0.6 to 1.1 eV too narrow, and can close."], "structure": {"cell": {"a": 7.648, "b": 7.045, "c": 6.606}, "sites": [["Ag", "4b", 0.2397, 0.173, 0], ["Cd", "2a", 0, 0.3633, 0.4814], ["Si", "2a", 0, 0.6766, 0.9834], ["S", "2a", 0, 0.3945, 0.8679], ["S", "2a", 0, 0.6815, 0.3057], ["S", "4b", 0.2263, 0.8279, 0.88]], "relaxed_in": "r²SCAN", "starting_structure": "a calculated one from the Materials Cloud three-dimensional crystals database, as copied in the data set Massive Atomic Diversity"}, "values": {"gap_slope_with_pressure_meV_per_GPa": 40.0, "gap_slope_with_log_volume_eV": -2.41, "least_direct_gap_slope_with_log_volume_eV": -2.41, "hydrostatic_bulk_modulus_GPa": 60.3}, "ground_state": {"method": "r²SCAN", "program": "dft", "energy_above_hull_meV_per_atom": 0, "band_gap_eV": 1.52, "magnetic_order": "none"}, "notes_on_the_results": {"notes": ["With 2% less and more volume (steps of 0.02 in ln V), and the shape and atoms relaxed, the pressure changes by +1.26 and −1.15 GPa, which is a bulk modulus of 60.3 GPa. Each 1% of volume changes a by 0.44%, b by 0.31% and c by 0.24%.", "The r²SCAN gap changes by +48 meV when squeezed and by −48 meV when stretched, so dE/d ln V is −2.41 eV and dE/dP is 40.0 meV per GPa.", "The gap stays direct, so the least direct gap has nearly the same slope."]}, "run_times": {"this_property": ["r²SCAN relaxation in a fixed cell, 6 runs (16 atoms, 120 k-points): from 39 s (2 steps) to 1.9 min (6 steps) on 16 vCPUs, summing to 6.5 min.", "r²SCAN single point with band energies, 3 runs (16 atoms, 36 k-points, bands at 46 k-points): 12 to 19 s each on 16 vCPUs (AMD EPYC), summing to 46 s.", "Together these used 1.9 vCPU-hours."]}}